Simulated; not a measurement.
{"formula": "NbO(PO4)", "space_group": "Pna2_1", "property": "vacancy", "of": {"defect": "Nb vacancy", "charge": 0}, "method": {"name": "r²SCAN supercell, relaxed in a fixed cell", "program": "dft", "known_error": "In 25 pure metals the vacancy's energy was 0.3 eV from the measured one on average and up to 1.1 eV off, and five vacancies other than O's in compounds with a gap were 0.2 to 1.1 eV too low; no alloy or metallic compound was checked, and of magnetic compounds only two oxides, whose O vacancies were 0.3 and 0.9 eV too high."}, "notes": ["Only the neutral defect was calculated, though in a crystal with a gap a charged one may cost less.", "The remaining notes are on the crystal's structure and ground state.", "The gap in r²SCAN is typically 20 to 30% too narrow, by our tests."], "values": {"formation_energy_with_its_atom_put_in_its_element_eV": null, "element_as": null, "change_of_net_moment_muB": null}, "structure": {"cell": {"a": 11.329, "b": 6.703, "c": 5.35}, "sites": [["Nb", "4a", 0.0624, 0.1676, 0], ["P", "4a", 0.154, 0.4716, 0.4895], ["O", "4a", 0.005, 0.017, 0.2723], ["O", "4a", 0.082, 0.6652, 0.5008], ["O", "4a", 0.1221, 0.3363, 0.7078], ["O", "4a", 0.1329, 0.3696, 0.2394], ["O", "4a", 0.2147, 0.0272, 0.0063]], "relaxed_in": "r²SCAN", "starting_structure": "a calculated one from the Materials Project"}, "ground_state": {"method": "r²SCAN", "program": "dft", "energy_above_hull_meV_per_atom": 0, "magnetic_order": "none"}, "notes_on_the_results": {"notes": ["Its energy isn't settled. Of the 78 atoms over 5.0 Å away, it moves 4 by more than the 0.5 Å that is allowed. The largest such move is O's 0.58 Å, so the supercell may be too small for it, or the crystal unstable. In a supercell of 112 atoms that repeats every 12.6 Å, the calculation gave 16.82 eV for the vacancy, against bcc Nb (space group Im-3m). The vacancy is set against the supercell relaxed without it, which lies 0.10 eV under the undistorted crystal. The cell's net moment changed by 3.00 μB. A lone vacancy's energy in this crystal may be very different, so nothing here counts as a value. A learned potential (PET-OMat) gave DFT its first guess. Ten further starting structures for DFT had a new bond or two between the vacancy's anions, or one anion moved into the empty site. Those gave no clearly lower form."]}, "run_times": {"this_property": ["The learned potential PET-OMat, relaxations of a supercell with a vacancy (111 atoms, 1 defect position): 5.1 min on 16 vCPUs (Intel Xeon).", "r²SCAN relaxation in a fixed cell, 25 runs (4 k-points): from 49 s (111 atoms, 15 steps) to 8.9 min (111 atoms, spin-polarised, 19 steps) on 16 vCPUs, summing to 83 min.", "r²SCAN single point, 28 runs: from 25 s (111 atoms, 4 k-points, spin-polarised) to 4.1 min (111 atoms, 16 k-points, spin-polarised) on 16 vCPUs, summing to 39 min.", "r²SCAN single point, 2 runs (28 atoms): 25 s (16 k-points) and 62 s (64 k-points) on 4 vCPUs (Intel Xeon).", "Together these used 34 vCPU-hours.", "Its runs, timed or not, include those on the perfect crystal, but not any shared ones behind its element's energy."]}}